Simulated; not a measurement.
{"formula": "Ba2Pd3P3", "space_group": "Immm", "property": "orbital make-up of the electronic states", "method": {"name": "r²SCAN, with Löwdin's projections of the states", "program": "our DFT code", "known_error": "In our tests on 61 crystals, our DFT code and VASP agreed within 0.05 eV on a centre and 1 point on a share nine times in ten, but another choice of orbitals often changes a share by 10 to 60% of itself, and typically moves a centre by 0.1 eV, or by 0.3 for an early metal's d and 0.7 for a metal's p."}, "notes": ["Our DFT code projects the states on free atoms' orbitals, made orthogonal by Löwdin's method, and our own script averages over energy, so counts and shares are approximate.", "A shell's centre is the mean energy of the middle 80% of its filled states, over all its element's atoms, and its marks are the means around their 10% and 90% points. Its count includes its share of the bonds, so a formally empty shell has one too.", "Energies are from the Fermi level, and states are counted down to −12 eV, or −17 for Ba 5p and P 3p. A shell may have gaps between its marks, so its centre is a mean and needn't be a level. Weight in a distant band can pull a mark far out, and the centre too.", "Densities of states are of both spins, and are converged to about 5%, except beside narrow peaks and in dips. Those at the Fermi level are averaged over about 0.1 eV, so beside a steep edge they take in its tail.", "The rest of the states lies in shells that aren't named, such as most elements' outer s, or in no orbital, as between the atoms. Most metals' empty p shells aren't projected on, so their neighbours' counts and shares take in part of that weight.", "The empty d shell of Ba is projected on for the shares, and not for the counts.", "The d shell of Ba is wide enough to take in part of the neighbours' states, so its weight at the Fermi level can be too high.", "These states are calculated without spin–orbit coupling, which would split Ba 5p."], "structure": {"cell": {"a": 4.315, "b": 4.447, "c": 34.651}, "sites": [["Ba", "4i", 0, 0, 0.177], ["Ba", "4j", 0.5, 0, 0.0735], ["Pd", "2a", 0, 0, 0], ["Pd", "2c", 0.5, 0.5, 0], ["Pd", "4j", 0.5, 0, 0.2508], ["Pd", "4j", 0.5, 0, 0.3907], ["P", "4i", 0, 0, 0.2868], ["P", "4i", 0, 0, 0.353], ["P", "4j", 0.5, 0, 0.462]], "relaxed_in": "r²SCAN", "starting_structure": "a calculated one, made by putting other elements into a structure from the Materials Project or the Crystallography Open Database and relaxing it with the learned potential PET-OMat"}, "values": {"filled_shells": {"Ba 5p": {"electrons_per_atom": 6.0, "centre_eV": -13.14, "lower_mark_eV": -13.7, "upper_mark_eV": -11.2}, "Pd 4d": {"electrons_per_atom": 9.4, "centre_eV": -3.0, "lower_mark_eV": -4.8, "upper_mark_eV": -1.4}, "P 3p": {"electrons_per_atom": 4.0, "centre_eV": -3.43, "lower_mark_eV": -6.8, "upper_mark_eV": -0.7}}, "states_at_the_fermi_level_per_eV_per_atom": 0.32, "mean_states_per_eV_per_atom_in_ranges_from_the_fermi_level": {"−1.5 to 0 eV": 0.62, "−0.3 to 0 eV": 0.36, "0 to 0.3 eV": 0.26, "0 to 1.5 eV": 0.28}, "shares_at_the_fermi_level_percent": {"P 3p": 43, "Pd 4d": 30, "Ba 5d": 16, "the rest": 11}, "states_at_the_fermi_level_per_eV_per_atom_of_its_element": {"Ba 5d": 0.2, "Pd 4d": 0.25, "P 3p": 0.37}}, "ground_state": {"method": "r²SCAN", "program": "our DFT code", "energy_above_hull_meV_per_atom": 35, "magnetic_order": "none"}, "notes_on_the_results": {"notes": ["Within 1.5 eV of the Fermi level the density of states, per eV and atom and averaged over about 0.1 eV, is highest (1.00) at −1.40 eV. Within 1.5 eV of the Fermi level it is lowest (0.17) at +0.85 eV."]}, "run_times": {"this_property": ["Our DFT code, r²SCAN single point with density of states, 2 runs (16 atoms, 8×8×8 k-mesh, 15×15×15 k-mesh for the density of states): 1.7 to 2.3 min each on 16 vCPUs.", "Of these, the runs added for the analysis of the shells (methods run: r²SCAN) used 37 vCPU-minutes.", "Of these, the runs added for the analysis of the Fermi level (methods run: r²SCAN) used 27 vCPU-minutes.", "A calculation may also rest on runs that weren't added for it."]}}